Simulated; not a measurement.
{"formula": "C8H5NO3", "space_group": "P2_1/c", "property": "band gap", "method": {"name": "HSE06, without phonons or spin–orbit coupling, but for the values that name the coupling", "program": "dft", "known_error": ""}, "notes": ["HSE06's band edges were sought on its k-mesh, at points where the ground state's bands lie at or near their edges, and where its own levels pointed to a narrower gap. So a place that symmetry doesn't fix is usually taken from those bands, and is only rough.", "Coordinates of k are in the reciprocal axes of the conventional cell."], "values": {"band_gap_eV": 2.8, "gap_type": "indirect, but nearly direct", "valence_top_at": "zone-boundary point k = (0.5, 0, 0)", "conduction_bottom_at": "near k = (0.03, 0.41, 0)", "least_direct_gap_eV": 2.82, "least_direct_gap_at": "zone-boundary point k = (0.5, 0, 0)", "band_gap_with_spin_orbit_eV": 2.8}, "structure": {"cell": {"a": 8.072, "b": 7.903, "c": 10.705, "beta": 97.04}, "sites": [["C", "4e", 0.0567, 0.0757, 0.1827], ["C", "4e", 0.1418, 0.1706, 0.0914], ["C", "4e", 0.1581, 0.1529, 0.58], ["C", "4e", 0.2509, 0.1361, 0.4822], ["C", "4e", 0.2964, 0.6784, 0.9507], ["C", "4e", 0.3104, 0.5101, 0.924], ["C", "4e", 0.3751, 0.7333, 0.359], ["C", "4e", 0.4316, 0.6476, 0.7829], ["H", "4e", 0.0642, 0.5636, 0.6776], ["H", "4e", 0.1099, 0.0538, 0.6351], ["H", "4e", 0.2365, 0.7318, 0.0264], ["H", "4e", 0.3865, 0.5982, 0.3508], ["H", "4e", 0.4982, 0.6542, 0.7018], ["O", "4e", 0.0158, 0.6465, 0.2391], ["O", "4e", 0.2861, 0.209, 0.9377], ["O", "4e", 0.3932, 0.0106, 0.3211], ["N", "4e", 0.2172, 0.0859, 0.008]], "relaxed_in": "r²SCAN+rVV10", "starting_structure": "a measured one from the Crystallography Open Database"}, "ground_state": {"method": "r²SCAN+rVV10", "program": "dft", "energy_above_hull_meV_per_atom": 441, "band_gap_eV": 2.03, "magnetic_order": "none"}, "notes_on_the_results": {"notes": ["Spin–orbit coupling doesn't change the gap in r²SCAN on this structure, and so is taken not to change HSE06's.", "The remaining notes are on the crystal's structure and ground state.", "Its volume ends 5% smaller than in the measured structure from which it began. The calculation leaves out thermal and zero-point expansion."]}, "run_times": {"this_property": ["HSE06 single point with band energies (68 atoms, 18 k-points, bands at 7 k-points): 89 s on 32 vCPUs (Intel Xeon).", "r²SCAN single point, 2 runs (68 atoms): 10 s (18 k-points) and 31 s (60 k-points) on 16 vCPUs (Intel Xeon).", "r²SCAN single point with band energies, 3 runs (68 atoms, 18 k-points): from 24 s to 40 s (both of those: bands at 46 k-points) on 16 vCPUs (Intel Xeon), summing to 95 s.", "r²SCAN+SOC single point with band energies (68 atoms, 18 k-points, with a search for the band edges over many further k-points): 47 s on 16 vCPUs (Intel Xeon).", "Together these used 96 vCPU-minutes.", "Of these, the runs added for a study of the band edges with spin–orbit coupling (methods run: r²SCAN, r²SCAN+SOC) used 49 vCPU-minutes.", "A calculation may also rest on runs that weren't added for it."]}}